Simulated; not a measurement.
{"formula": "PbCo3(P2O7)2", "space_group": "P2_1/c", "property": "electronic permittivity and Born charges", "method": {"name": "HSE06 perturbation theory, with the ions held, on the structure from r²SCAN+U (U = 2.3 eV on Co), in its magnetic order", "program": "dft", "known_error": "In our tests of HSE06 on 15 magnetic insulators, beside four in which it gave no value or didn't finish, the electronic permittivity was typically 6% from the measured one, and no crystal's mean error was much over 10%, except in two compounds of Eu, whose values were 20 and 51% too high."}, "notes": ["The indices and the reflectance, at normal incidence, hold well below the gap and above the vibrations, and the polarisability is by Clausius and Mossotti's relation. A single permittivity is a mean over directions, and the single index and the reflectance follow from the mean electronic permittivity. The principal indices are listed lowest first, and the birefringence is their spread.", "Tensors have x along a and y in the plane of a and b, and a Born tensor is that of the atom at its site's listed position, with a row for each direction of the field. An element's sites are numbered in the structure's order.", "The structure's stability wasn't tested in HSE06.", "The values leave out spin–orbit coupling.", "The remaining notes are on the crystal's structure and ground state.", "In our tests on oxides, the gap in r²SCAN with a U missed measured ones by 0.5 eV on average, and was about as often too wide as too narrow.", "r²SCAN+U can choose the wrong magnetic order, or give one to a crystal that really has none."], "structure": {"cell": {"a": 7.501, "b": 7.766, "c": 9.556, "beta": 112.15}, "sites": [["Pb", "2a", 0, 0, 0], ["Co", "2b", 0.5, 0, 0], ["Co", "4e", 0.3146, 0.1252, 0.4728], ["P", "4e", 0.1048, 0.0562, 0.7014], ["P", "4e", 0.3898, 0.7035, 0.1948], ["O", "4e", 0.0974, 0.5177, 0.8072], ["O", "4e", 0.1241, 0.1748, 0.5825], ["O", "4e", 0.1842, 0.6298, 0.1799], ["O", "4e", 0.2313, 0.1172, 0.8625], ["O", "4e", 0.3469, 0.6246, 0.6137], ["O", "4e", 0.4734, 0.5775, 0.1137], ["O", "4e", 0.4989, 0.2104, 0.1349]], "relaxed_in": "r²SCAN+U (U = 2.3 eV on Co)", "starting_structure": "a calculated one from the Materials Project"}, "values": {"electronic_permittivity": 3.15, "refractive_index": 1.77, "principal_refractive_indices": [1.762, 1.764, 1.799], "birefringence": 0.037, "reflectance_below_the_gap": 0.078, "electronic_polarisability_Å3_per_formula_unit": 25.7, "electronic_permittivity_tensor": [[3.15, 0, -0.06], [0, 3.1, 0], [-0.06, 0, 3.19]], "born_charges_e": [{"site": "Pb", "mean": 3.35, "tensor": [[3.54, 0.11, -0.19], [-0.11, 3.19, -0.22], [0.02, -0.1, 3.33]]}, {"site": "Co1", "mean": 2.32, "tensor": [[2.43, 0.04, -0.14], [0.25, 2.2, -0.07], [-0.18, 0.18, 2.32]]}, {"site": "Co2", "mean": 2.44, "tensor": [[2.59, 0.02, 0.17], [-0.01, 2.35, 0.05], [0.09, 0.23, 2.38]]}, {"site": "P1", "mean": 3.65, "tensor": [[3.57, -0.33, -0.3], [0.39, 3.44, -0.23], [-0.26, 0.02, 3.93]]}, {"site": "P2", "mean": 3.81, "tensor": [[3.42, -0.31, 0.03], [0.35, 3.94, -0.18], [-0.28, -0.23, 4.05]]}, {"site": "O1", "mean": -1.77, "tensor": [[-2.2, 0.4, -0.08], [0.4, -1.18, 0.17], [-0.07, 0.21, -1.92]]}, {"site": "O2", "mean": -1.79, "tensor": [[-1.5, 0, 0.39], [-0.21, -2.0, 0.72], [0.52, 0.6, -1.87]]}, {"site": "O3", "mean": -1.88, "tensor": [[-2.28, -1.06, 0.03], [-1.04, -2.23, 0.05], [0.07, 0.16, -1.13]]}, {"site": "O4", "mean": -1.89, "tensor": [[-1.76, -0.09, -0.03], [-0.27, -1.47, -0.27], [-0.26, -0.29, -2.45]]}, {"site": "O5", "mean": -1.86, "tensor": [[-1.78, -0.16, -0.14], [-0.1, -2.23, -0.87], [-0.07, -0.74, -1.58]]}, {"site": "O6", "mean": -1.75, "tensor": [[-1.91, 0.33, 0.48], [0.11, -1.79, -0.47], [0.47, -0.44, -1.56]]}, {"site": "O7", "mean": -1.78, "tensor": [[-1.13, 0.14, -0.36], [0.24, -1.53, 0.06], [-0.11, -0.09, -2.68]]}]}, "ground_state": {"method": "r²SCAN+U", "program": "dft", "energy_above_hull_meV_per_atom": 0, "magnetic_order": "antiferromagnetic"}, "run_times": {"this_property": ["HSE06 single point (44 atoms, 6 k-points, spin-polarised): 21 min on 16 vCPUs (AMD EPYC).", "HSE06 DFPT permittivity and Born charges with their ground state (44 atoms, 6 k-points, further k-points of its own for the field's response, spin-polarised): 10 min on 32 vCPUs (AMD EPYC).", "Together these used 11 vCPU-hours."]}}